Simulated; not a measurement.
{"formula": "KCeSiS4", "space_group": "P2_1/m", "property": "a calculation that gave no result", "of": {"calculation": "the electrons' response", "settings": {"functional": "hse06"}}, "method": {"name": "the electrons' response in HSE06, for the crystal as relaxed in r²SCAN+rVV10", "program": "dft"}, "notes": ["The remaining notes are on the crystal's structure and ground state.", "r²SCAN leaves the 4f electron of trivalent Ce at the Fermi level, which can make an insulator a metal. A partly filled 4f shell has several states in r²SCAN, and a calculation can end in one that is up to 0.1 eV per atom above the lowest.", "r²SCAN+rVV10 can choose the wrong magnetic order, or give one to a crystal that really has none."], "caution": "The crystal's structure or ground state is in some doubt; see the notes after the results.", "structure": {"cell": {"a": 6.53, "b": 6.539, "c": 8.581, "beta": 107.59}, "sites": [["K", "2e", 0.2251, 0.25, 0.4336], ["Ce", "2e", 0.2651, 0.25, 0.9468], ["Si", "2e", 0.7112, 0.25, 0.8116], ["S", "2e", 0.8952, 0.25, 0.064], ["S", "2e", 0.9071, 0.25, 0.6575], ["S", "4f", 0.501, 0.0029, 0.2288]], "relaxed_in": "r²SCAN+rVV10", "starting_structure": "a measured one from the Crystallography Open Database"}, "ground_state": {"method": "r²SCAN+rVV10", "program": "dft", "energy_above_hull_meV_per_atom": 0, "magnetic_order": "ferromagnetic", "kind_of_order_is_decided_in_this_method": false}, "notes_on_the_results": {"notes": ["The electrons, or their response, did not reach self-consistency.", "The remaining notes are on the crystal's structure and ground state.", "The magnetic order is undecided, since the lowest states are too close to rank with confidence.", "Beside the open 4f shell of trivalent Ce, the gap in r²SCAN+rVV10 usually opens at the 4f levels, and one of this size was typically a third of HSE06's in our tests."]}, "run_times": {"this_calculation": ["HSE06 single point (14 atoms, 24 k-points, spin-polarised): 5.5 min on 16 vCPUs (AMD EPYC).", "HSE06 DFPT permittivity and Born charges with their ground state, stopped by an error, 2 runs (14 atoms, 24 k-points, spin-polarised): 19 to 21 min each on 32 vCPUs (AMD EPYC).", "Together these used 23 vCPU-hours."]}}